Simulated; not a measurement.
{"step": "TaH2Cp2* → TaHCp2* + H*", "abbreviations": {"Cp": "cyclopentadienyl, C5H5"}, "face": "ε-TaN(10-11)", "about": "Part of a network of reactions for the thermal atomic layer deposition of TaN on itself. The slab was cut from the crystal at rev-vdW-DF2's lattice (a = 5.210, c = 2.913 Å), and is 9.2 Å thick, with its lowest 58% of atoms held and N outermost. In rev-vdW-DF2 it had the lowest surface energy of 12 endings with the film's own formula, of 4 low-index faces that aren't polar, each in its smallest cell. In rev-vdW-DF2's tests of this slab with Cl, CO and an adatom, a finer k-mesh than the energies' moved an energy of adsorption by up to 0.02 eV (0.7%), a wider cell (where the site was the same) by 0.006 eV (0.3%), and more held layers by 0.03 eV (1.1%), where the percentages are of those energies' mean size. Vibrations are taken on a rigid slab, so by the reduced mass the stretch of a bond to one of its N, other than H's, can be a quarter or more too low. The film is taken to be this form of the crystal, though it may grow in another, or be amorphous.", "method": "Plane-wave PAW DFT in our DFT code. rev-vdW-DF2 made the structures and vibrations, from starts that learned potentials proposed, and r²SCAN+rVV10, optB88-vdW and RPBE are single points on those structures. optB88-vdW is close kin to rev-vdW-DF2, so their agreement shows little, and RPBE has no dispersion, so it binds large fragments too weakly. A star marks what is adsorbed. Each fragment is alone in its cell on a clean face, where a film that grows is crowded and rough. Energies are electronic, with no zero-point energy unless they say so. The slab is Ta84N84, with its lowest 98 atoms held, in a cell of 1.96 nm² by 27.5 Å, with a dipole correction. Its k-mesh is 2×2 shifted for structures and 2×2 shifted for energies, which are extrapolated from a Gaussian smearing of 0.2 eV. Each energy had a search for lower electronic states. rev-vdW-DF2's also tested for a magnet, and the other methods have spin only where it found one. Wavenumbers are with the slab held still, so by the reduced mass the stretch of a bond to one of its atoms is too low, by up to about half where that atom is much the lighter. Reactants and products are each at their lowest found, and apart, from runs that aren't among those timed here. Atoms count as bonded within 1.22 times the sum of their covalent radii plus 0.1 Å, and hollows of different stacking aren't told apart.", "search": "The learned potential PET-MAD began 18 scans and 40 guesses with the bonds half made, and refined the lowest, which it also tried at 24 other places. Another learned potential climbed from 32 copies of the lowest tops. A second search began from a low pose of TaH2Cp2* that DFT had relaxed. DFT tried 3 of the lowest paths, and a lower one may exist. Moves between sites and conformers are taken to be faster than the step. One calculator jumped between all these structures, which is the likely cause of any warning on its trajectory's energy.", "known_errors": ["Against 15 barriers of small molecules on Ru, Rh, Ir and NiAl, derived from measurements (three are those of functionals that match molecular beams, one of them RPBE), the mean absolute error was 0.41 eV (46% of the mean size) in rev-vdW-DF2, 0.50 (55%) in r²SCAN+rVV10, 0.35 (39%) in optB88-vdW and 0.16 (18%) in RPBE. On average rev-vdW-DF2 put the 7 from the gas 0.56 eV (77%) too low, the 5 splittings on the surface 0.29 eV (31%) too low and the 3 recombinations 0.28 eV (22%) too high. In rev-vdW-DF2, 29 differences between them of over 0.2 eV (0.87 on average) were 58% off, and 86% had the right sign. So rev-vdW-DF2 missed our pass mark (0.2 eV and 25%, with differences under 50% off and 85% right in sign). RPBE met it. Trends between faces are barely tested. No measured case had a halogen, a precursor or a large ligand, or was on Mo or a silicide.", "In all 26 whole reactions that were checked against tabulated enthalpies (of metal halides, carbonyls and RuO₄), all four methods put the way from the gaseous precursor to the film too far uphill, by a mean 1.6 to 1.9 eV a molecule (47% to 57% of the mean size). Their spread doesn't show this error, and how it's shared among the steps is unknown.", "A random 162 steps were searched again on PET-MAD alone, about three times as hard and from another seed. In rev-vdW-DF2 its top was over 0.1 eV lower (about 14% of a typical barrier) in 24, and that much higher in 11. Only 10 of the lower ones were converged saddles that lead to the products, and those were at most 0.5 eV lower.", "As a test of the program alone, VASP made r²SCAN+rVV10 single points on the same structures for 1099 steps of smaller fragments without spin. Its barriers differed from our DFT code's by a mean 0.004 eV (0.6% of their mean size), and by at most 0.03."], "outcome": "The top is a saddle that was converged on DFT's forces, with a negative curvature along its mode. DFT relaxations from its two sides gave the structures before and after it. Those could stop at 0.05 eV/Å, so either may be a shelf and no true minimum.", "top_above_the_reactants_eV": {"rev-vdW-DF2": 0.25, "r²SCAN+rVV10": 0.28, "optB88-vdW": 0.28, "RPBE": 0.24, "range": "0.04 eV, 15% of their mean size (0.03 eV without RPBE)"}, "reaction_energy_eV": {"rev-vdW-DF2": -0.66, "r²SCAN+rVV10": -0.67, "optB88-vdW": -0.63, "RPBE": -0.59, "range": "0.08 eV, 13% of their mean size (0.04 eV without RPBE)", "signs": "agree"}, "rates": {"about": "By transition-state theory, at kT/h over the highest in free energy of the top and the two sides, with no tunnelling, diffusion or count of equivalent paths. Where two fragments meet, a constant is per site, and is to be multiplied by both coverages. The adsorbate's atoms vibrate harmonically on a rigid slab, with imaginary modes and those under 50 cm⁻¹ raised to that, which understates the entropy of what is loosely bound.", "°C": [200, 300, 400], "forward": {"rev-vdW-DF2_zero_point_change_to_the_top_eV": -0.12, "rev-vdW-DF2_prefactor_over_the_top_at_300_°C_per_s": "1.1e+13", "log10_rate_constant_per_s": {"rev-vdW-DF2": [11.6, 11.9, 12.2], "r²SCAN+rVV10": [11.3, 11.6, 11.9], "optB88-vdW": [11.3, 11.7, 11.9], "RPBE": [11.7, 12.0, 12.2], "range": [0.4, 0.4, 0.3], "range_without_RPBE": [0.3, 0.3, 0.3]}}, "backward": {"rev-vdW-DF2_zero_point_change_to_the_top_eV": -0.06, "rev-vdW-DF2_prefactor_over_the_top_at_300_°C_per_s": "1.2e+13", "log10_rate_constant_per_s": {"rev-vdW-DF2": [3.9, 5.6, 6.8], "r²SCAN+rVV10": [3.6, 5.3, 6.5], "optB88-vdW": [3.9, 5.6, 6.7], "RPBE": [4.8, 6.3, 7.4], "range": [1.2, 1.0, 0.9], "range_without_RPBE": [0.3, 0.3, 0.3]}}}, "in_rev-vdW-DF2": {"apart": {"TaH2Cp2*": "Ta to 2 N and 4 Ta; C to 2 Ta; C to 3 Ta; H to 1 Ta (×3); C to 1 Ta (×2)", "TaHCp2*": "Ta to 2 N and 4 Ta; C to 1 Ta (×2); C to 2 Ta; C to 3 Ta; H to 1 Ta (×2)", "H*": "H to 2 Ta"}, "along_the_path": {"before": {"eV_against_the_top_on_the_structures_mesh": -0.25, "parting_Ta1–H23_Å": 1.89, "bonded": "Ta to 2 N and 4 Ta; C to 2 Ta; C to 3 Ta; H to 1 Ta (×2); C to 1 Ta (×2); H to 2 Ta"}, "top": {"eV_against_the_top_on_the_structures_mesh": 0.0, "parting_Ta1–H23_Å": 2.47, "bonded": "Ta to 2 N and 4 Ta; C to 2 Ta; C to 3 Ta; H to 1 Ta (×2); C to 1 Ta (×2); H to 2 Ta"}, "after": {"eV_against_the_top_on_the_structures_mesh": -0.76, "parting_Ta1–H23_Å": 3.54, "bonded": "Ta to 2 N and 4 Ta; C to 2 Ta; C to 3 Ta; H to 1 Ta (×2); C to 1 Ta (×2); H to 2 Ta"}}, "at_the_top": {"bonds_to_the_slab_Å": {"Ta1–N(s)": [2.15, 2.16], "Ta1–Ta(s)": [2.79, 3.04, 3.14, 3.38], "C2–Ta(s)": [2.43, 2.45], "C4–Ta(s)": [2.54, 2.61, 2.73], "H5–Ta(s)": [2.27], "C6–Ta(s)": [2.36], "C10–Ta(s)": [2.23], "H22–Ta(s)": [2.06], "H23–Ta(s)": [1.99, 2.21]}, "own_bonds_Å": {"Ta1–C2": 2.72, "Ta1–H3": 2.02, "C2–C4": 1.54, "C4–C6": 1.47, "C6–C8": 1.39, "C2–C10": 1.54, "C8–C10": 1.42, "Ta1–C12": 2.36, "Ta1–C14": 2.42, "C12–C14": 1.43, "Ta1–C16": 2.46, "C14–C16": 1.42, "Ta1–C18": 2.43, "C16–C18": 1.42, "Ta1–C20": 2.37, "C12–C20": 1.44, "C18–C20": 1.42, "Ta1–H22": 1.94}, "bader_charge_e": -0.94, "bader_charges_e": {"Ta1": 1.6, "C2": -0.44, "C4": -0.36, "C6": -0.22, "C8": -0.01, "C10": -0.3, "C12": -0.17, "C14": -0.14, "C16": -0.14, "C18": -0.12, "C20": -0.16}, "work_function_eV": {"clean": 4.27, "with_it": 3.71}, "d_band_centre_of_the_bonded_atoms_when_clean_eV": 0.9, "largest_move_of_a_slab_atom_Å": 0.19, "wavenumbers_cm-1": "750i 58 64 80 120 129 141 152 193 216 248 280 294 321 327 368 501 565 585 590 598 622 707 725 731 778 791 795 798 815 823 831 832 864 874 886 900 982 996 997 1034 1041 1052 1056 1062 1095 1107 1132 1203 1238 1259 1300 1315 1335 1360 1363 1408 1414 1430 2657 2686 3045 3079 3116 3119 3131 3141 3148 3157", "structure_Å": "Ta1 0.00 0.00 1.12; C2 -2.49 -1.08 0.99; H3 -1.85 -0.53 1.74; C4 -2.30 -2.60 0.94; H5 -1.37 -2.98 1.45; C6 -3.54 -3.17 1.49; H7 -3.66 -4.22 1.76; C8 -4.42 -2.16 1.87; H9 -5.41 -2.33 2.30; C10 -3.89 -0.86 1.59; H11 -4.08 -0.01 2.26; C12 1.67 -0.56 2.68; H13 2.58 -1.07 2.37; C14 0.49 -1.19 3.17; H15 0.32 -2.27 3.24; C16 -0.43 -0.17 3.53; H17 -1.43 -0.32 3.92; C18 0.19 1.09 3.28; H19 -0.28 2.06 3.43; C20 1.49 0.87 2.75; H21 2.24 1.62 2.56; H22 -1.18 1.54 1.10; H23 2.35 0.12 0.37; Ta(s) -1.53 -1.16 -1.24; Ta(s) 1.81 -1.62 -0.88; Ta(s) -1.87 2.09 -0.76; N(s) -0.43 0.63 -0.90; Ta(s) 1.50 1.69 -0.52; N(s) 0.04 -1.87 0.05; Ta(s) -4.22 -0.14 -0.49; Ta(s) -3.98 -3.61 -0.79; Ta(s) -0.61 -3.80 -0.52"}}, "notes": ["Whatever has over nine atoms other than H is in a wider cell than the rest. Each energy is taken against its own cell's clean slab."], "doubts": ["Some of these results are doubtful; see the notes after them."], "notes_on_the_results": {"doubts": ["TaH2Cp2* has a ring that lies on the slab, and holds its Ta by only one carbon, so it's well on the way to splitting.", "TaHCp2* has a ring that lies on the slab, and holds its Ta by only one carbon, so it's well on the way to splitting."]}, "run_times": ["a search for a fragment's poses with the learned potential PET-MAD (191 atoms): 2,205 s on 16 vCPUs (Intel Xeon).", "a search for a step's saddles with the learned potential PET-MAD, 2 runs (191 atoms): 1,873 to 3,051 s each on 16 vCPUs (AMD EPYC, Intel Xeon).", "rev-vdW-DF2 search for a saddle and its ends in our DFT code, with the learned potential PET-MAD choosing the steps, 2 runs (191 atoms): 3,207 to 10,727 s each on 16 vCPUs (AMD EPYC, Intel Xeon).", "rev-vdW-DF2 relaxation of a slab in our DFT code (168 atoms): 202 s on 16 vCPUs (Intel Xeon).", "a run of our DFT code that needed more memory, 2 runs (168 to 191 atoms): 312 to 767 s each on 16 vCPUs (AMD EPYC, Intel Xeon).", "rev-vdW-DF2 single point on a slab in our DFT code, with a search for lower electronic states, 2 runs (168 to 191 atoms): 610 to 890 s each on 32 vCPUs (AMD EPYC).", "r²SCAN+rVV10 single point on a slab in our DFT code, with a search for lower electronic states, 2 runs (168 to 191 atoms): 646 to 1,000 s each on 16 vCPUs (AMD EPYC, Intel Xeon).", "optB88-vdW single point on a slab in our DFT code, with a search for lower electronic states, 2 runs (168 to 191 atoms): 196 to 496 s each on 16 vCPUs (AMD EPYC, Intel Xeon).", "RPBE single point on a slab in our DFT code, with a search for lower electronic states, 2 runs (168 to 191 atoms): 366 to 431 s each on 16 vCPUs (Intel Xeon).", "rev-vdW-DF2 single point on a slab in our DFT code, with a search for lower electronic states (168 atoms): 192 s on 16 vCPUs (AMD EPYC).", "searches for saddles and their ends with a learned potential, and not DFT (191 atoms): 39 s on one shared H100.", "rev-vdW-DF2 force constants of an adsorbate by finite differences in our DFT code, 4 runs (191 atoms): 2,917 to 11,936 s each on 16 vCPUs (AMD EPYC, Intel Xeon)."]}